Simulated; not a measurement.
{"material": "Im-3m Mo(111) on Fm-3m Ca(111)", "family": "joints between two conductors", "design": {"substrate": "Ca", "film": "Mo", "fit": 1}, "method": "One abrupt interface between two stoichiometric slabs in vacuum, at 0 K, with the film strained to the substrate. Indices are on the axes of each space group's standard setting. Each crystal was relaxed beforehand in r²SCAN+rVV10 in VASP. The learned potential PET-MAD ranked its faces and endings, and with D3 chose the arrangement, and but for magnetic metals and some other magnets set the film's thinning and inner displacements and each slab's far face, which DFT holds as they are. r²SCAN+rVV10 in our DFT code (PAW, 480 eV, dipole correction) relaxed up to 6 Å on each side of the interface, and the same atoms of each slab alone, for up to three pairs of endings. The values are those of the pair with the highest work of separation less the cost of its two cuts, which is the potential's less what the bare slabs gain in DFT.", "check_against_measurements": {"summary": "The works were compared with published values for 30 pairs. The 6 pairs of solid elements, whose values rest on estimated surface energies, were 0.27 J/m² off (root mean square), but the 24 of a metal on a carbide, nitride or boride, mostly measured as liquid drops and then raised by 28% (the median by which the solid metals' calculated surface energies exceed their liquids' measured surface tensions), were 1.3 J/m² too high on average, and their differences hardly beat predicting none (1.15 against 1.26 J/m²). The work functions of 41 faces, nearly all of elements, were 0.31 eV off, and 0.11 eV too low on average. Works between other compounds, and the distance, are unchecked. About a fifth of the library was added after this comparison: most of its magnets, ordered alloys and semimetals, every crystal of over 24 atoms, and those with Pr, Nd or a noble gas.", "properties": {"work of separation": {"bar": "missed, with an error in a change of 1.18 J/m², against a bar of 0.45 and 1.44 for predicting no change", "least_change_taken_as_resolved": "1.45 J/m²"}, "contact potential": {"bar": "missed, with an error in a change of 0.41 eV, against a bar of 0.30 and 0.82 for predicting no change", "least_change_taken_as_resolved": "0.45 eV"}}}, "warnings": ["Nothing tests how far the two crystals would react in time, or whether this interface could be grown. Other faces, endings or oxygen contents can give very different values."], "substrate": {"formula": "Ca", "space_group": "Fm-3m", "lattice_lengths_A": [5.555, 5.555, 5.555], "face": "(111)", "cells_in_the_ending": 1, "outer_planes_before_relaxing": "Ca, Ca at 3.2 Å", "bare_work_function_eV": 3.12}, "film": {"formula": "Mo", "space_group": "Im-3m", "lattice_lengths_A": [3.149, 3.149, 3.149], "face": "(111)", "cells_in_the_ending": 1, "outer_planes_before_relaxing": "Mo, Mo at 0.9 Å, Mo at 1.8 Å, Mo at 2.7 Å", "note": "The lattice lengths are the unstrained crystal's, and the bare levels the strained film's.", "bare_work_function_eV": 3.99}, "fit": "3 cells of Mo(111) on 4 of Ca(111), with [11-2] along [10-1], in 53.4 Å² and 55 atoms; the film is strained by +1.8% and +1.8% in the plane and −1.2% along its normal", "values": {"work_of_separation_J_per_m2": 2.27, "shortest_distance_across_A": 2.85, "contact_potential_eV": 0.87}, "standard_errors": {}, "definitions": {"work_of_separation_J_per_m2": "The energy to part the interface into two relaxed slabs, with the film still strained.", "shortest_distance_across_A": "The shortest distance between an atom of the substrate and one of the film.", "contact_potential_eV": "The film's work function less the substrate's, on the bare faces that join."}, "search": ["the learned potential PET-MAD, with D3's dispersion, relaxed 32 placings, and has a work of separation of 2.39 J/m² for this one"], "other_endings": [], "bonding": "shortest distance across 2.85 Å (Mo–Ca, the film's atom first); contacts within 1.17 times their covalent radii and 0.7 Å of both atoms' shortest: Mo–Ca 41.2 per nm² at 2.85–3.53 Å", "structure": {"cell_A": [[7.856, 0.0, 0.0], [-3.928, 6.803, 0.0], [0.0, 0.0, 35.84]], "symbols": "Ca Ca Ca Ca Ca Ca Ca Ca Ca Ca Ca Ca Ca Ca Ca Ca Mo Mo Mo Mo Mo Mo Mo Mo Mo Mo Mo Mo Mo Mo Mo Mo Mo Mo Mo Mo Mo Mo Mo Mo Mo Mo Mo Mo Mo Mo Mo Mo Mo Mo Mo Mo Mo Mo Mo", "substrate_atoms": 16, "positions_from_the_learned_potential_A": [[-1.97, 3.41, 6.98], [1.97, 1.14, 10.12], [-0.06, 2.33, 13.26], [0.33, 0.59, 16.75], [-0.0, 0.01, 6.98], [0.0, 4.54, 10.12], [-1.97, 5.67, 13.41], [5.22, 3.41, 16.75], [1.96, 3.41, 6.98], [5.89, 1.14, 10.12], [3.9, 2.19, 13.27], [0.32, 6.26, 16.75], [3.93, 0.01, 6.98], [3.93, 4.54, 10.12], [2.05, 5.69, 13.26], [1.96, 3.43, 16.28], [3.26, 5.68, 28.86], [0.64, 5.69, 28.14], [1.95, 3.42, 27.45], [3.26, 5.69, 26.47], [0.64, 5.69, 25.59], [1.95, 3.42, 24.7], [3.26, 5.69, 23.75], [0.64, 5.69, 22.82], [1.95, 3.42, 21.96], [3.26, 5.69, 21.06], [0.62, 5.72, 20.12], [1.96, 3.42, 19.34], [3.21, 5.6, 18.65], [3.26, 1.15, 28.86], [0.64, 1.15, 28.14], [-1.98, 5.69, 27.45], [3.26, 1.15, 26.47], [0.64, 1.15, 25.59], [-1.97, 5.69, 24.7], [3.26, 1.15, 23.75], [0.64, 1.15, 22.82], [-1.98, 5.69, 21.94], [3.26, 1.15, 21.06], [0.62, 1.11, 20.13], [-1.98, 5.68, 19.27], [3.2, 1.24, 18.64], [-0.67, 3.41, 28.86], [4.57, 3.42, 28.14], [5.88, 1.15, 27.45], [-0.66, 3.42, 26.47], [4.57, 3.42, 25.59], [5.88, 1.15, 24.7], [-0.67, 3.42, 23.75], [4.58, 3.42, 22.82], [5.88, 1.15, 21.94], [-0.67, 3.42, 21.05], [4.61, 3.42, 20.13], [5.88, 1.15, 19.27], [-0.56, 3.41, 18.65]], "relaxed_positions_A": [[-1.97, 3.41, 6.98], [1.97, 1.14, 10.12], [-0.08, 2.36, 13.26], [0.32, 0.59, 16.73], [-0.0, 0.01, 6.98], [0.0, 4.54, 10.12], [-1.96, 5.67, 13.44], [5.21, 3.41, 16.74], [1.96, 3.41, 6.98], [5.89, 1.14, 10.12], [3.89, 2.16, 13.26], [0.33, 6.24, 16.73], [3.93, 0.01, 6.98], [3.93, 4.54, 10.12], [2.07, 5.7, 13.26], [1.95, 3.41, 16.21], [3.26, 5.68, 28.86], [0.64, 5.68, 28.14], [1.95, 3.42, 27.45], [3.26, 5.68, 26.47], [0.65, 5.68, 25.59], [1.95, 3.42, 24.7], [3.26, 5.69, 23.75], [0.64, 5.69, 22.86], [1.95, 3.42, 22.0], [3.26, 5.68, 21.1], [0.62, 5.72, 20.17], [1.95, 3.42, 19.36], [3.19, 5.57, 18.65], [3.26, 1.14, 28.86], [0.64, 1.15, 28.14], [-1.97, 5.68, 27.45], [3.26, 1.15, 26.47], [0.65, 1.15, 25.59], [-1.97, 5.68, 24.7], [3.26, 1.15, 23.75], [0.64, 1.14, 22.86], [-1.97, 5.69, 21.98], [3.26, 1.15, 21.1], [0.62, 1.11, 20.17], [-1.97, 5.68, 19.3], [3.2, 1.27, 18.65], [-0.66, 3.41, 28.86], [4.57, 3.42, 28.14], [5.88, 1.15, 27.45], [-0.66, 3.42, 26.47], [4.57, 3.42, 25.59], [5.88, 1.15, 24.7], [-0.67, 3.42, 23.75], [4.58, 3.42, 22.86], [5.88, 1.15, 21.98], [-0.66, 3.42, 21.1], [4.61, 3.42, 20.17], [5.88, 1.15, 19.3], [-0.53, 3.41, 18.65]], "largest_force_eV_per_A": 0.042}, "run_times": ["structure search with the learned potential PET-MAD and D3 (55 atoms): 103 s on 16 vCPUs (AMD EPYC).", "r²SCAN+rVV10 relaxation of a slab in our DFT code, 2 runs (39 to 55 atoms): 233 to 471 s each on 16 vCPUs (AMD EPYC).", "r²SCAN+rVV10 single point of a slab in our DFT code, 2 runs (39 to 55 atoms): 62 to 144 s each on 16 vCPUs (AMD EPYC).", "r²SCAN+rVV10 relaxation of a slab in our DFT code (16 atoms): 28 s on 16 vCPUs (AMD EPYC).", "r²SCAN+rVV10 single point of a slab in our DFT code (16 atoms): 64 s on 16 vCPUs (AMD EPYC)."]}